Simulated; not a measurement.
{"material": "Li(110) on Si-ended RuSi(111) (caesium chloride structure)", "family": "metal films on silicides and a germanide", "design": {"metal": "Li(110)", "substrate": "RuSi(111):Si"}, "interface": "Li(110) on Si-ended RuSi(111) (caesium chloride structure)", "metal_structure": "bcc", "model": "A clean film on a clean face, at 0 K. It is strained to a common cell with at least six of its atoms to a layer, and never to a smaller one or a multiple of that, even where the two lattices match, so it usually meets the face at many different sites. The work of adhesion is the work to part them, or twice the metal's surface energy if that is less. The contact angle follows from it by the Young–Dupré equation.", "method": "r²SCAN+rVV10 with PAW at 450 eV, in the DFT code. The learned potential PET-MAD searched for the face's reconstruction and the film's placing, and DFT relaxed the lowest that it found, with the ceramic's lower half held and the film's outer layers rigid. There is no dipole correction. Each material's crystal and surface energy, and an insulator's band edges, were calculated once beforehand, and aren't among this design's timed runs.", "check_against_measurements": {"summary": "No measurement of wetting was found for these crystals, so the values are unchecked. On insulating oxides and halides, the same method's changes were 0.73 J/m² off, against 0.84 for predicting none.", "properties": {}}, "warnings": ["This face's ending names its highest atoms, or an ionic crystal's highest cation, which needn't make up its whole outer plane."], "caution": "Some of these results are doubtful; see the notes after them.", "work_of_adhesion_J_per_m2": 1.1, "work_to_part_J_per_m2": 2.38, "work_to_part_before_sides_relax_J_per_m2": 2.73, "work_to_part_by_PET_MAD_J_per_m2": 2.24, "given_back_as_sides_relax_J_per_m2": {"film": 0.31, "ceramic": 0.05}, "contact_angle_degrees": 0, "metal_surface_energy_J_per_m2": 0.55, "ceramic_surface_energy_mean_of_both_faces_J_per_m2": 2.55, "first_layer_above_highest_ceramic_atom_angstrom": 1.43, "first_layer_to_nearest_ceramic_atom": {"Li–Ru": {"least_angstrom": 2.62, "mean_angstrom": 2.79, "film_atoms": 12, "film_atoms_near_the_least": 8, "near_means_within_angstrom": 0.35}, "Li–Si": {"least_angstrom": 2.47, "mean_angstrom": 2.65, "film_atoms": 12, "film_atoms_near_the_least": 11, "near_means_within_angstrom": 0.35}}, "in_the_top_angstrom_of_a_cell_of_the_bare_face": "1 Si and 1 Ru", "area_angstrom2": 102.5, "film_principal_strains": [0.0252, -0.0234], "angle_as_laid_between_film_shortest_in_plane_bond_and_face_shortest_repeat_degrees": 23.4, "k_mesh": [4, 2, 1], "crystals": ["RuSi is indexed in Pm-3m, with a = 2.908 Å, as DFT relaxed it. It started from the Materials Project's entry mp-381, which PET-MAD relaxed first."], "structure_relaxed_by_PET_MAD": {"cell_angstrom": [[6.169, 3.562, 0.0], [-10.282, 10.685, 0.0], [0.0, 0.0, 27.329]], "elements": ["Ru", "Ru", "Ru", "Ru", "Ru", "Ru", "Ru", "Si", "Si", "Si", "Si", "Si", "Si", "Si", "Ru", "Ru", "Ru", "Ru", "Ru", "Ru", "Ru", "Si", "Si", "Si", "Si", "Si", "Si", "Si", "Ru", "Ru", "Ru", "Ru", "Ru", "Ru", "Ru", "Si", "Si", "Si", "Si", "Si", "Si", "Si", "Ru", "Ru", "Ru", "Ru", "Ru", "Ru", "Ru", "Si", "Si", "Si", "Si", "Si", "Si", "Si", "Ru", "Ru", "Ru", "Ru", "Ru", "Ru", "Ru", "Si", "Si", "Si", "Si", "Si", "Si", "Si", "Li", "Li", "Li", "Li", "Li", "Li", "Li", "Li", "Li", "Li", "Li", "Li", "Li", "Li", "Li", "Li", "Li", "Li", "Li", "Li", "Li", "Li", "Li", "Li", "Li", "Li", "Li", "Li", "Li", "Li", "Li", "Li", "Li", "Li", "Li", "Li", "Li", "Li", "Li", "Li", "Li", "Li", "Li", "Li", "Li", "Li", "Li", "Li"], "positions_angstrom": [[-8.226, 9.498, 5.5], [-0.0, 9.498, 5.5], [-4.113, 9.498, 5.5], [2.056, 5.936, 5.5], [-2.056, 5.936, 5.5], [4.113, 2.374, 5.5], [-0.0, 2.374, 5.5], [-6.169, 10.685, 6.13], [-4.113, 7.123, 6.13], [-2.056, 10.685, 6.13], [-2.056, 3.562, 6.13], [-0.0, 7.123, 6.13], [6.169, 3.562, 6.13], [2.056, 3.562, 6.13], [-4.113, 11.872, 7.111], [-2.056, 8.311, 7.111], [-6.169, 8.311, 7.111], [-0.0, 4.749, 7.111], [-4.113, 4.749, 7.111], [2.056, 1.187, 7.111], [4.113, 4.749, 7.111], [-8.225, 9.498, 7.823], [-0.0, 9.498, 7.823], [-4.113, 9.498, 7.823], [2.056, 5.936, 7.823], [-2.056, 5.936, 7.823], [4.113, 2.374, 7.823], [0.0, 2.374, 7.823], [-6.169, 10.685, 8.686], [-4.113, 7.123, 8.686], [-2.056, 10.685, 8.686], [-2.056, 3.562, 8.686], [0.0, 7.123, 8.686], [0.0, 0.0, 8.686], [2.056, 3.562, 8.686], [-4.111, 11.871, 9.503], [-2.058, 8.316, 9.505], [-6.17, 8.307, 9.504], [0.003, 4.746, 9.506], [-4.119, 4.746, 9.503], [2.056, 1.19, 9.503], [4.109, 4.75, 9.505], [-8.222, 9.485, 10.348], [-0.008, 9.496, 10.362], [-4.101, 9.502, 10.349], [2.052, 5.928, 10.363], [-2.065, 5.929, 10.339], [4.105, 2.382, 10.348], [0.011, 2.38, 10.35], [-6.166, 10.683, 11.207], [-4.115, 7.12, 11.226], [-2.053, 10.682, 11.316], [-2.059, 3.559, 11.224], [-0.009, 7.116, 11.213], [0.001, 0.002, 11.21], [2.057, 3.563, 11.317], [-4.132, 11.888, 11.985], [-2.063, 8.281, 12.002], [-6.146, 8.318, 11.989], [-0.027, 4.756, 12.003], [-4.132, 4.738, 11.992], [2.06, 1.159, 11.985], [4.131, 4.764, 11.99], [-8.216, 9.464, 12.805], [-0.006, 9.509, 12.83], [-4.087, 9.53, 12.804], [2.061, 5.93, 12.832], [-2.121, 5.897, 12.795], [4.088, 2.397, 12.807], [0.044, 2.375, 12.807], [-2.053, 16.04, 14.546], [-4.081, 14.223, 13.853], [-6.051, 17.787, 13.926], [-6.605, 15.11, 14.566], [0.005, 14.281, 13.849], [-8.182, 21.477, 13.927], [-8.397, 18.894, 14.584], [-3.425, 18.704, 14.553], [-10.775, 22.339, 14.567], [-12.249, 19.727, 14.552], [-4.303, 21.266, 13.861], [-7.683, 25.809, 14.548], [-1.716, 17.387, 17.122], [-1.918, 13.998, 16.711], [-4.427, 18.424, 17.124], [-4.533, 15.63, 16.757], [-5.291, 12.663, 16.701], [-6.759, 22.544, 17.125], [-6.809, 19.801, 16.682], [-7.507, 16.803, 16.821], [-9.248, 23.826, 16.738], [-9.785, 20.664, 16.816], [-10.183, 17.807, 16.992], [-12.542, 21.869, 17.131], [-3.133, 16.326, 19.373], [-3.476, 13.358, 19.373], [-5.875, 17.513, 19.373], [-6.218, 14.545, 19.373], [-0.391, 15.138, 19.373], [-8.274, 21.668, 19.373], [-8.617, 18.7, 19.373], [-2.79, 19.294, 19.373], [-11.016, 22.855, 19.373], [-11.358, 19.887, 19.373], [-5.532, 20.481, 19.373], [-7.931, 24.636, 19.373], [-1.591, 17.216, 21.829], [-1.933, 14.248, 21.829], [-4.332, 18.403, 21.829], [-4.675, 15.435, 21.829], [-5.018, 12.467, 21.829], [-6.732, 22.559, 21.829], [-7.074, 19.591, 21.829], [-7.417, 16.622, 21.829], [-9.473, 23.746, 21.829], [-9.816, 20.778, 21.829], [-10.159, 17.81, 21.829], [-12.558, 21.965, 21.829]]}, "structure_relaxed_by_DFT": {"cell_angstrom": [[6.169, 3.562, 0.0], [-10.282, 10.685, 0.0], [0.0, 0.0, 27.329]], "elements": ["Ru", "Ru", "Ru", "Ru", "Ru", "Ru", "Ru", "Si", "Si", "Si", "Si", "Si", "Si", "Si", "Ru", "Ru", "Ru", "Ru", "Ru", "Ru", "Ru", "Si", "Si", "Si", "Si", "Si", "Si", "Si", "Ru", "Ru", "Ru", "Ru", "Ru", "Ru", "Ru", "Si", "Si", "Si", "Si", "Si", "Si", "Si", "Ru", "Ru", "Ru", "Ru", "Ru", "Ru", "Ru", "Si", "Si", "Si", "Si", "Si", "Si", "Si", "Ru", "Ru", "Ru", "Ru", "Ru", "Ru", "Ru", "Si", "Si", "Si", "Si", "Si", "Si", "Si", "Li", "Li", "Li", "Li", "Li", "Li", "Li", "Li", "Li", "Li", "Li", "Li", "Li", "Li", "Li", "Li", "Li", "Li", "Li", "Li", "Li", "Li", "Li", "Li", "Li", "Li", "Li", "Li", "Li", "Li", "Li", "Li", "Li", "Li", "Li", "Li", "Li", "Li", "Li", "Li", "Li", "Li", "Li", "Li", "Li", "Li", "Li", "Li"], "positions_angstrom": [[-8.226, 9.498, 5.5], [-0.0, 9.498, 5.5], [-4.113, 9.498, 5.5], [2.056, 5.936, 5.5], [-2.056, 5.936, 5.5], [4.113, 2.374, 5.5], [-0.0, 2.374, 5.5], [-6.169, 10.685, 6.13], [-4.113, 7.123, 6.13], [-2.056, 10.685, 6.13], [-2.056, 3.562, 6.13], [-0.0, 7.123, 6.13], [6.169, 3.562, 6.13], [2.056, 3.562, 6.13], [-4.113, 11.872, 7.111], [-2.056, 8.311, 7.111], [-6.169, 8.311, 7.111], [-0.0, 4.749, 7.111], [-4.113, 4.749, 7.111], [2.056, 1.187, 7.111], [4.113, 4.749, 7.111], [-8.225, 9.498, 7.823], [0.0, 9.498, 7.823], [-4.113, 9.498, 7.823], [2.056, 5.936, 7.823], [-2.056, 5.936, 7.823], [4.113, 2.374, 7.823], [0.0, 2.374, 7.823], [-6.169, 10.685, 8.686], [-4.113, 7.123, 8.686], [-2.056, 10.685, 8.686], [-2.056, 3.562, 8.686], [0.0, 7.123, 8.686], [0.0, 0.0, 8.686], [2.056, 3.562, 8.686], [-4.11, 11.872, 9.495], [-2.057, 8.316, 9.498], [-6.168, 8.308, 9.497], [0.005, 4.746, 9.498], [-4.119, 4.745, 9.497], [2.058, 1.19, 9.495], [4.111, 4.751, 9.497], [-8.22, 9.482, 10.347], [-0.009, 9.497, 10.368], [-4.096, 9.504, 10.348], [2.052, 5.927, 10.368], [-2.066, 5.929, 10.331], [4.102, 2.385, 10.347], [0.015, 2.384, 10.349], [-6.161, 10.683, 11.188], [-4.114, 7.121, 11.201], [-2.049, 10.686, 11.271], [-2.058, 3.56, 11.201], [-0.005, 7.119, 11.179], [0.003, 0.006, 11.188], [2.062, 3.566, 11.271], [-4.134, 11.895, 11.971], [-2.059, 8.276, 11.99], [-6.136, 8.325, 11.98], [-0.03, 4.762, 11.991], [-4.124, 4.742, 11.986], [2.066, 1.155, 11.971], [4.143, 4.769, 11.98], [-8.216, 9.458, 12.812], [-0.004, 9.508, 12.847], [-4.072, 9.542, 12.81], [2.063, 5.926, 12.846], [-2.118, 5.898, 12.785], [4.084, 2.4, 12.814], [0.061, 2.385, 12.81], [-2.051, 16.048, 14.548], [-4.086, 14.231, 13.846], [-6.054, 17.78, 13.913], [-6.632, 15.11, 14.563], [0.002, 14.275, 13.847], [-8.189, 21.48, 13.914], [-8.39, 18.895, 14.602], [-3.454, 18.719, 14.566], [-10.79, 22.314, 14.563], [-12.252, 19.704, 14.563], [-4.288, 21.273, 13.821], [-7.683, 25.813, 14.547], [-1.7, 17.331, 17.106], [-1.921, 14.022, 16.714], [-4.421, 18.379, 17.105], [-4.553, 15.584, 16.776], [-5.268, 12.648, 16.709], [-6.802, 22.552, 17.105], [-6.878, 19.747, 16.804], [-7.521, 16.744, 16.846], [-9.297, 23.832, 16.761], [-9.812, 20.685, 16.837], [-10.22, 17.798, 16.947], [-12.559, 21.886, 17.108], [-3.133, 16.329, 19.358], [-3.476, 13.361, 19.358], [-5.875, 17.516, 19.358], [-6.217, 14.548, 19.358], [-0.391, 15.142, 19.358], [-8.274, 21.671, 19.358], [-8.616, 18.703, 19.358], [-2.79, 19.297, 19.358], [-11.015, 22.858, 19.358], [-11.358, 19.89, 19.358], [-5.532, 20.484, 19.358], [-7.931, 24.639, 19.358], [-1.59, 17.219, 21.815], [-1.933, 14.251, 21.815], [-4.332, 18.406, 21.815], [-4.675, 15.438, 21.815], [-5.018, 12.47, 21.815], [-6.731, 22.562, 21.815], [-7.074, 19.594, 21.815], [-7.417, 16.626, 21.815], [-9.473, 23.749, 21.815], [-9.816, 20.781, 21.815], [-10.159, 17.813, 21.815], [-12.558, 21.968, 21.815]]}, "work_of_adhesion_is_capped": "The calculated work to part is larger than the metal's own work of cohesion, so the work of adhesion is the latter. The work to part is the interface's, and a margin of under about 0.1 J/m² doesn't settle which would break first.", "notes_on_the_results": {"warnings": ["The first layer's atoms have moved sideways against one another by 0.9 Å in rms, so that layer has turned or rearranged under the rest of the film, and the results are for that structure. In PET-MAD this placing takes 2.24 J/m² to part, against a median of 2.24 for all 16."]}, "run_times": ["search of a film's placings with PET-MAD (118 atoms): 164 s on 16 vCPUs (AMD EPYC).", "r²SCAN+rVV10 relaxation of a slab, 5 runs (48 to 118 atoms): 18 to 693 s each on 16 vCPUs (AMD EPYC, Intel Xeon)."]}